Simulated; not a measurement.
{"formula": "NaGe3P3", "space_group": "Pmc2_1", "property": "the gap, split-off energies, and Rashba and valley splittings of an insulator", "method": {"name": "a study of the band edges with spin–orbit coupling, starting from the crystal as relaxed in r²SCAN", "program": "dft", "settings": {"functional": "r2SCAN"}, "run_in": "r²SCAN with spin–orbit coupling", "as_run": ["The DFT code calculated the crystal again in r²SCAN with spin–orbit coupling, self-consistently and with no atom moved."], "in_general": "The DFT code finds the band edges self-consistently with spin–orbit coupling, on the ground state's structure. A Rashba or other linear coefficient is half the slope at which the spins' branches part, from where time reversal joins them. In r²SCAN, split-off energies lie typically 5% under the measurements in Carrier and Wei (arXiv:cond-mat/0403409). One giant Rashba splitting matches Sakano's photoemission (arXiv:1205.3005). The gaps are too narrow. The DFT code gives the levels and spins. Our own scripts take their differences and slopes, and take the crystal field out of a split-off energy by Hopfield's model."}, "notes": ["The DFT code calculated the crystal again in r²SCAN with spin–orbit coupling, self-consistently and with no atom moved."], "structure": {"cell": {"a": 3.63, "b": 8.412, "c": 10.444}, "sites": [["Na", "2a", 0, 0.1345, 0], ["Ge", "2a", 0, 0.2053, 0.2854], ["Ge", "2a", 0, 0.502, 0.8508], ["Ge", "2b", 0.5, 0.317, 0.5853], ["P", "2a", 0, 0.2725, 0.7209], ["P", "2b", 0.5, 0.129, 0.4226], ["P", "2b", 0.5, 0.434, 0.9875]], "relaxed_in": "r²SCAN", "starting_structure": "a measured one from the Crystallography Open Database"}, "values": {"band_gap_with_spin–orbit_coupling_in_r²SCAN_in_eV": 1.39, "split-off_energy_of_the_valence_edge_in_r²SCAN_in_eV": null, "spin_splitting_at_the_valence_edge_in_r²SCAN_in_meV": 0, "linear_coefficient_of_the_valence_edge's_spin_splitting_in_r²SCAN_in_eV_Å": 0.01, "share_of_Rashba's_pattern_in_the_valence_edge's_spins_in_r²SCAN_in_%": 0, "share_of_the_valence_edge's_spins_on_one_axis_in_r²SCAN_in_%": null, "overall_share_of_the_valence_edge's_spins_on_one_axis_in_r²SCAN_in_%": null, "split-off_energy_of_the_conduction_edge_in_r²SCAN_in_eV": null, "spin_splitting_at_the_conduction_edge_in_r²SCAN_in_meV": 0, "linear_coefficient_of_the_conduction_edge's_spin_splitting_in_r²SCAN_in_eV_Å": 0.02, "share_of_Rashba's_pattern_in_the_conduction_edge's_spins_in_r²SCAN_in_%": 0, "share_of_the_conduction_edge's_spins_on_one_axis_in_r²SCAN_in_%": null, "overall_share_of_the_conduction_edge's_spins_on_one_axis_in_r²SCAN_in_%": null, "valley_splitting_of_the_valence_edge_in_r²SCAN_in_meV": 0}, "notes_on_the_results": {"notes": ["Band gap with the coupling: 1.39 eV, indirect, from the zone-boundary point k = (0, 0.5, 0) to the zone-boundary point k = (0.5, 0, 0), against 1.39 eV without it. Here k is in the reciprocal axes of the conventional cell.", "Without the coupling, neither edge is a threefold level that lies clear of the other bands, so no split-off energy is given.", "Spins at the valence edge: the band's two branches lie within 1 meV of each other. Near the zone-boundary point k = (0, 0.5, 0) they have no splitting that is linear in k, or one with a coefficient under 0.05 eV Å. The fit gives about 0.010, which is too small for this tool to resolve.", "Spins at the conduction edge: the band's two branches lie within 1 meV of each other. Near the zone-boundary point k = (0.5, 0, 0) they have no splitting that is linear in k, or one with a coefficient under 0.05 eV Å. The fit gives about 0.015, which is too small for this tool to resolve."]}, "run_times": {"this_calculation": ["r²SCAN+SOC single point with band energies (14 atoms, 32 k-points, with a search for the band edges over many further k-points): 78 s on 16 vCPUs (Intel Xeon)."]}}